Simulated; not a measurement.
{"formula": "AgGaS2", "space_group": "I-42d", "property": "point defect", "of": {"defect": "N on S's site"}, "method": {"name": "HSE06 supercell at one k-point, with the atoms held where r²SCAN left them after a search in PBEsol, and corrected for its size", "program": "VASP 6.6.1, with our DFT code for the band gap and the permittivities, and pydefect 0.10.1 for the correction", "known_error": "Only two deep acceptors' levels were checked, which were 0.06 and 0.13 eV deeper than measured."}, "notes": ["Charges from +3 to −1 were calculated, in a supercell of 48 atoms whose images lie 10.5 Å apart. There, at one mean-value k-point, away from Γ, VASP relaxed 13 defect structures with PBEsol, and then, with r²SCAN, the best at each charge that the defect held. A relaxation stops, often at its first step in the second functional, once it is predicted to gain under 4 meV more in the first or 8 meV in the second, and that gain is counted. One that runs out of steps may have up to 50 meV left. The size correction (after Kumagai and Oba) uses a static permittivity of 9.0 to 9.1 by axis.", "Only the nearest neighbours are listed, so longer bonds may be left out.", "The remaining notes are on the crystal's structure and ground state.", "r²SCAN puts Cu's and Ag's filled d levels too high, so such a compound's gap is typically 0.6 to 1.1 eV too narrow, and can close."], "structure": {"cell": {"a": 5.756, "c": 10.391}, "sites": [["Ag", "4a", 0, 0, 0], ["Ga", "4b", 0, 0, 0.5], ["S", "8d", 0.2893, 0.25, 0.125]], "relaxed_in": "r²SCAN", "starting_structure": "a measured one from the Crystallography Open Database"}, "values": {"host_band_gap_eV": 2.25, "stable_charges": [0, -1], "transition_levels": [{"charges": "0/-1", "above_valence_band_eV": 0.56, "below_conduction_band_eV": 1.69}]}, "ground_state": {"method": "r²SCAN", "program": "our DFT code", "energy_above_hull_meV_per_atom": 0, "magnetic_order": "none"}, "notes_on_the_results": {"notes": ["VASP then ran HSE06 on three of the defect's structures and on the perfect cell, with the atoms held. Those are the states that were stable in r²SCAN or might become so, and the hybrid hasn't tested any other charge. The valence-band top is the perfect cell's highest level, moved by r²SCAN's step from its k-point to the true top, and the gap of 2.2 eV is HSE06's by our DFT code.", "As the Fermi level rises through the gap, the defect's charge goes from 0 to −1. (0/−1) lies 0.56 eV above the valence-band top and 1.69 eV below the conduction-band bottom. No positive state was found to be stable in the gap.", "Counting from the valence-band top, the study from r²SCAN's energies, in the same gap, has (0/−1) at 0.71 eV.", "At a charge of −1, it has 2 Ga at 1.87 Å and 2 Ag at 2.25 Å, where S had 2 Ga at 2.29 Å and 2 Ag at 2.56 Å. At a charge of 0, with one unpaired electron and 48% of the atoms' spin on one N, it has 2 Ga at 1.92 Å and 2 Ag at 2.21 Å, where S had 2 Ga at 2.29 Å and 2 Ag at 2.56 Å, and lies 0.3 Å off the site."]}, "run_times": {"this_property": ["Our DFT code, r²SCAN single point (8 atoms, 75 k-points): 6 s on 4 vCPUs (AMD EPYC).", "Our DFT code, HSE06 single point with band energies (8 atoms, 75 k-points, bands at 1 k-point): 32 s on 16 vCPUs (AMD EPYC).", "Our DFT code, r²SCAN single point with band energies (8 atoms, 5×5×5 k-mesh, bands at 4 k-points): 8 s on 4 vCPUs (AMD EPYC).", "Our DFT code, r²SCAN DFPT Γ-point phonons, permittivity and Born charges with their ground state (8 atoms, 5×5×5 k-mesh, further k-points of its own for the field's response): 34 s on 16 vCPUs (AMD EPYC).", "pydefect, finite-size charge corrections, 20 runs: 2 to 3 s each on 4 vCPUs, summing to 48 s.", "Its runs, timed or not, include those on the perfect crystal, and the semilocal search for the defect's structures."]}}